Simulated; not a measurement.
{"formula": "Na3Tl3RuO8", "space_group": "C2/m", "property": "band gap", "method": {"name": "HSE06, without phonons or spin–orbit coupling", "program": "dft", "known_error": "In our one test on a magnet of a 4d or 5d metal HSE06's gap was about 2 eV wider than the measured one, and in 44 magnetic insulators of 3d metals it missed by 0.7 eV on average."}, "notes": ["Whether the gap is direct is left open, since the calculated cell is nearly 2 copies of a smaller one, whose bands it folds together.", "Spin–orbit coupling, which is left out, may narrow or close this gap.", "In our tests on 202 insulators with thallium, it took 0.15 eV off the gap in the median, and up to 1.0.", "HSE06 with spin–orbit coupling isn't set up here for magnets.", "The remaining notes are on the crystal's structure and ground state.", "Without a U, r²SCAN can turn an insulating oxide or halide with moments into a metal.", "The magnetic orders were compared without spin–orbit coupling, which is strong on Ru, and can change which is lowest.", "r²SCAN can give a metal moments that are too large, or that the real one lacks, and can choose the wrong order."], "caution": "Some of these results are doubtful; see the notes after them.", "values": {"band_gap_eV": 0.9, "gap_type": null, "least_direct_gap_eV": null, "band_gap_with_spin_orbit_eV": null}, "structure": {"cell": {"a": 11.487, "b": 6.725, "c": 11.493, "beta": 108.76}, "sites": [["Na", "2a", 0, 0, 0], ["Na", "2d", 0, 0.5, 0.5], ["Na", "8j", 0.0005, 0.2495, 0.2512], ["Tl", "4e", 0.25, 0.25, 0], ["Tl", "4f", 0.25, 0.25, 0.5], ["Tl", "4i", 0.2483, 0, 0.749], ["Ru", "4i", 0.2501, 0, 0.25], ["O", "4i", 0.1353, 0, 0.8696], ["O", "4i", 0.1501, 0, 0.3644], ["O", "4i", 0.3507, 0, 0.1399], ["O", "4i", 0.3627, 0, 0.6287], ["O", "8j", 0.1492, 0.2102, 0.1455], ["O", "8j", 0.1488, 0.2883, 0.6431]], "relaxed_in": "r²SCAN", "starting_structure": "a calculated one from the Alexandria database"}, "ground_state": {"method": "r²SCAN", "program": "dft", "energy_above_hull_meV_per_atom": 21, "band_gap_eV": 0.0, "band_gap_with_spin_orbit_eV": 0.0, "magnetic_order": "ferromagnetic", "kind_of_order_is_decided_in_this_method": false}, "notes_on_the_results": {"notes": ["HSE06's state is the lower of two that were found with the d or f orbitals filled differently, by 2 meV per atom.", "HSE06 can hold up moments and open a false gap in a compound of a 4d or 5d metal that is really a metal, as many ruthenates and molybdates are.", "The structure was relaxed as a metal's, since r²SCAN leaves it no gap.", "The remaining notes are on the crystal's structure and ground state.", "The crystal's relaxation began in space group R-3m with 15 atoms in the primitive cell, and didn't keep that symmetry.", "The magnetic order is undecided, since an order that lay near or below parallel spins in rougher runs has no final run on this structure."]}, "run_times": {"this_property": ["HSE06 single point with band energies (30 atoms, 32 k-points, bands at 5 k-points, spin-polarised): 8.0 min on 16 vCPUs (Intel Xeon).", "HSE06 single point with band energies, 3 runs (30 atoms, 32 k-points, spin-polarised): from 3.4 min (bands at 7 k-points) to 5.3 min (bands at 5 k-points) on 32 vCPUs (Intel Xeon), summing to 12 min.", "PBEsol+U single point, 6 runs (30 atoms, 9 k-points, spin-polarised): 23 to 44 s each on 4 vCPUs (Intel Xeon), summing to 3.6 min.", "PBEsol+U search for the lowest filling of the orbitals (30 atoms, 9 k-points, spin-polarised, light settings): 11 min on 4 vCPUs (Intel Xeon).", "Together these used 9.7 vCPU-hours."]}}